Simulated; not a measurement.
{"formula": "AgAu2", "space_group": "Cmcm", "property": "Bader charges", "method": {"name": "r²SCAN, with Bader's analysis of the density", "program": "our DFT code", "known_error": "In our tests on over 100 crystals, our DFT code's and VASP's mean charges of an element differed by 0.01 e in the median, and by about 0.3 e at most, in perchlorates, where our DFT code's match a calculation with all the electrons."}, "notes": ["A Bader charge is not an oxidation state: in a salt it's usually smaller, and in an alloy it also counts how the atoms share the space.", "Our own script averages the atoms' charges, and gives any maximum of the density on a bond between two like atoms of a non-metal or metalloid to those atoms.", "Electrons between the atoms, as in an electride, count as an atom's unless the density has a maximum there.", "The values leave out spin–orbit coupling."], "values": {"mean_charges_e": {"Ag": 0.26, "Au": -0.13}, "mean_basin_volumes_Å3": {"Ag": 15.4, "Au": 18.4}}, "structure": {"cell": {"a": 4.113, "b": 12.348, "c": 4.117}, "sites": [["Ag", "4c", 0, 0.0834, 0.25], ["Au", "4c", 0, 0.4177, 0.25], ["Au", "4c", 0, 0.7493, 0.25]], "relaxed_in": "r²SCAN", "starting_structure": "a calculated one from the Alexandria database"}, "ground_state": {"method": "r²SCAN", "program": "our DFT code", "energy_above_hull_meV_per_atom": 3, "magnetic_order": "none"}, "run_times": {"this_property": ["Our DFT code, r²SCAN single point with Bader charges (6 atoms, 768 k-points): 24 s on 4 vCPUs (AMD EPYC)."]}}